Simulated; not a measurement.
{"formula": "Sr3W2O9", "space_group": "C2/c", "property": "Bader charges", "method": {"name": "r²SCAN, with Bader's analysis of the density", "program": "our DFT code", "known_error": "In our tests on over 100 crystals, our DFT code's and VASP's mean charges of an element differed by 0.01 e in the median, and by about 0.3 e at most, in perchlorates, where our DFT code's match a calculation with all the electrons."}, "notes": ["Sites are numbered by element in the order of the structure's list, and are given only where an element's atoms differ by 0.05 e or more.", "A Bader charge is not an oxidation state: in a salt it's usually smaller, and in an alloy it also counts how the atoms share the space.", "Our own script averages the atoms' charges, and gives any maximum of the density on a bond between two like atoms of a non-metal or metalloid to those atoms.", "The values leave out spin–orbit coupling.", "The remaining notes are on the crystal's structure and ground state.", "The measured crystal that matches it was made under high pressure, and may be only metastable at normal pressure.", "In a wide-gap oxide of Ti, V, Nb, Ta, Mo or W, the gap in r²SCAN is typically 0 to 15% below the measured edge of absorption, by our tests."], "structure": {"cell": {"a": 9.666, "b": 5.586, "c": 13.779, "beta": 103.15}, "sites": [["Sr", "4e", 0, 0.2403, 0.25], ["Sr", "8f", 0.1035, 0.2518, 0.5629], ["W", "8f", 0.1988, 0.2594, 0.844], ["O", "4e", 0, 0.7462, 0.25], ["O", "8f", 0.1163, 0.2059, 0.0906], ["O", "8f", 0.1203, 0.4832, 0.9125], ["O", "8f", 0.1579, 0.0071, 0.406], ["O", "8f", 0.2443, 0.4284, 0.2616]], "relaxed_in": "r²SCAN", "starting_structure": "a measured one from the Crystallography Open Database"}, "values": {"mean_charges_e": {"Sr": 1.66, "W": 3.08, "O": -1.24}, "charges_of_unlike_sites_e": {"O1": -1.34, "O2": -1.19, "O3": -1.2, "O4": -1.17, "O5": -1.33}, "mean_basin_volumes_Å3": {"Sr": 15.8, "W": 8.8, "O": 12.9}}, "ground_state": {"method": "r²SCAN", "program": "our DFT code", "energy_above_hull_meV_per_atom": 17, "magnetic_order": "none"}, "run_times": {"this_property": ["Our DFT code, r²SCAN single point with Bader charges (28 atoms, 120 k-points): 12 s on 16 vCPUs (AMD EPYC)."]}}